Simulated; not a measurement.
{"formula": "Ba2BiTaO6", "space_group": "Fm-3m", "property": "Seebeck coefficient against doping and temperature", "of": {"carriers": "holes"}, "method": {"name": "Boltzmann equation at a constant relaxation time, on HSE06's bands with spin–orbit coupling, as our own script fitted them to its levels and r²SCAN's", "program": "The DFT code and BoltzTraP2 26.3.1", "known_error": "In our only tests with gaps over 1 eV in r²SCAN, on three oxides and TiCoSb, whose gaps reach 2.2 eV, it fell short of all 14 measured coefficients, typically by a third."}, "notes": ["BoltzTraP2 interpolated the bands from 58 k-points that symmetry leaves distinct, and misses further points near the edges by about 1 meV.", "Each mass is that of one parabolic band with as many holes and the same conductivity or Seebeck coefficient.", "While one sign of carrier conducts, the coefficient depends on how the relaxation time changes with energy, and not on its length. The second set of values has scattering in proportion to the density of states, which in doped crystals missed measurements by more, nearly always falling short, and sometimes had the wrong sign.", "The highest power factor is sought among the dopings of 10¹⁷ to 10²¹ per cm³ that give the coefficient the carriers' own sign, and leave the Fermi level within 0.5 eV of the gap.", "Doping only moves the Fermi level in the static crystal's bands, which is crude at 10²¹ per cm³. Phonon drag and polarons are left out, and whether the crystal can be so doped or so heated isn't calculated.", "The remaining notes are on the crystal's structure and ground state.", "A real form can lie above another if it is made at high pressure or temperature. DFT can also misrank two forms, as r²SCAN puts rutile above anatase, and hcp Co above bcc.", "With spin–orbit coupling a gap in r²SCAN is usually too narrow, so it needn't be nearer the real one than the gap without."], "caution": "The crystal's structure or ground state is in some doubt; see the notes after the results.", "structure": {"cell": {"a": 8.605}, "sites": [["Ba", "8c", 0.25, 0.25, 0.25], ["Bi", "4a", 0, 0, 0], ["Ta", "4b", 0.5, 0.5, 0.5], ["O", "24e", 0.2692, 0, 0]], "relaxed_in": "r²SCAN", "starting_structure": "a calculated one from the Materials Project"}, "values": {"net_doping_per_cm3": [1e+18, 1e+19, 1e+20, 1e+21], "seebeck_coefficient_microvolt_per_K": {"300 K": [478, 283, 114, 35], "600 K": [573, 376, 190, 70], "900 K": [634, 436, 246, 101]}, "seebeck_coefficient_with_scattering_by_density_of_states_microvolt_per_K": {"300 K": [424, 232, 74, 3], "600 K": [514, 317, 134, 16], "900 K": [566, 369, 179, 37]}, "conductivity_over_relaxation_time_1e18_per_ohm_m_s": {"300 K": [0.078, 0.77, 7.3, 55], "600 K": [0.071, 0.71, 6.9, 54], "900 K": [0.065, 0.65, 6.3, 51]}, "fermi_level_below_the_valence_band_top_eV": {"300 K": [-0.08, -0.02, 0.08, 0.33], "600 K": [-0.22, -0.09, 0.05, 0.31], "900 K": [-0.38, -0.2, 0.0, 0.29]}, "conductivity_mass_in_electron_masses": {"300 K": [0.36, 0.37, 0.38, 0.51], "600 K": [0.39, 0.4, 0.41, 0.53], "900 K": [0.43, 0.43, 0.45, 0.55]}, "seebeck_mass_in_electron_masses": {"300 K": [0.88, 0.89, 0.91, 1.2], "600 K": [0.92, 0.93, 0.95, 1.2], "900 K": [0.99, 0.99, 1.0, 1.2]}, "highest_power_factor_over_relaxation_time_1e10_W_per_m_K2_s": {"300 K": 9.6, "600 K": 27, "900 K": 53}, "doping_at_that_power_factor_per_cm3": {"300 K": 7e+19, "600 K": 3e+20, "900 K": 8e+20}, "seebeck_coefficient_at_that_power_factor_microvolt_per_K": {"300 K": 135, "600 K": 125, "900 K": 113}, "gap_of_these_bands_eV": 2.98}, "ground_state": {"method": "r²SCAN", "program": "dft", "energy_above_hull_meV_per_atom": 25, "magnetic_order": "none"}, "notes_on_the_results": {"notes": ["The bands are r²SCAN's, corrected by a fit to HSE06's own levels at 49 k-points. Near the edges the fit misses a point that is left out of it by about 1 meV, on average.", "The bands have a gap of 2.98 eV, against a gap of 2.31 eV in r²SCAN with spin–orbit coupling.", "Within 0.3 eV of their top, the valence bands have maxima at L (4 valleys). Valleys with a barrier of under 15 meV between them count as one.", "The remaining notes are on the crystal's structure and ground state.", "Another structure of this formula, one from the Materials Project in space group C2/m, lies 15 meV per atom below the crystal.", "Without spin–orbit coupling, a wide gap in r²SCAN of an oxide of Bi is typically within about 10% of the measured edge of absorption."]}, "run_times": {"this_property": ["r²SCAN+SOC single point with band energies, 2 runs (10 atoms, 4×4×4 k-mesh): 10 s (bands at 4 k-points) and 14 s (bands at 16 k-points) on 4 vCPUs (AMD EPYC).", "r²SCAN+SOC single point with band energies, 2 runs (10 atoms, 4×4×4 k-mesh): 11 s (bands at 22 k-points) and 14 s (bands at 40 k-points) on 16 vCPUs (AMD EPYC).", "Gaussian-process model of a hybrid's correction to the bands, 3 runs: 1 to 2 s each on 4 vCPUs (AMD EPYC), summing to 4 s.", "HSE06+SOC single point with band energies, 2 runs (10 atoms, 3×3×3 k-mesh, light settings): 49 s (bands at 20 k-points) and 63 s (bands at 25 k-points) on 16 vCPUs (AMD EPYC).", "BoltzTraP2, band interpolation and Boltzmann transport (10 atoms, 4 bands, 58 irreducible k-points): 3 s on 4 vCPUs (AMD EPYC).", "BoltzTraP2, band interpolation and search for valleys (10 atoms, 4 bands, 58 irreducible k-points): 2 s on 4 vCPUs (AMD EPYC).", "Together these used 39 vCPU-minutes."]}}